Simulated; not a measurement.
{"material": "amorphous Hf₀.₇Ga₀.₃O₁.₈₅ on GaN", "family": "amorphous insulators on GaN and silicon carbide", "design": {"channel": "GaN", "host": "Hf", "guest": "Ga", "share": 0.3, "nitrogen": 0}, "what": "one cell of amorphous Hf₀.₇Ga₀.₃O₁.₈₅", "formula": "Ga12Hf28O74", "method": "Quenched from the melt with the learned potential PET-MAD, which also gave the vibrations, and relaxed with its cell in r²SCAN (our DFT code). The gap with vibrations is from one snapshot, so its difference from the gap at rest is noisy. A gap is at Γ. It passes over one filled level for every 20 anions, and up to as many empty ones that are spread over fewer than ten atoms. The optical permittivity is from r²SCAN in VASP.", "check_against_measurements": {"summary": "Barriers for holes were compared with 18 photoemission values from three groups, mostly of simple oxides on GaN. A change of insulator within one group's values was 0.63 eV off, against 1.03 eV for predicting no change, but among the metal oxides alone it was hardly better than predicting no change. Barriers for electrons failed the same check (1.6 eV off, no better than no change), and oxynitrides, the interface's own dipole and the other properties are unchecked.", "properties": {"barrier for holes": {"bar": "missed, with an error in a change of 0.63 eV, where 0.5 was allowed and predicting no change gives 1.03", "least_change_taken_as_resolved": "0.65 eV"}}, "failed": {"barrier for electrons": "an error in a change of 1.63 eV, against a bar of 0.50 and 1.60 for predicting no change"}}, "known_limit": "Against 12 measured cases on GaN and SiC, ten of this method's conduction edges were within about 0.8 eV, as often high as low. MgO's was about 3 eV too low, and that of an oxide of Al and Ti 1.5 eV too high. So a change in the barrier for electrons between insulators was no better than predicting none.", "caveats": ["By our own rule, a cell is partly crystallised if its cations' strongest Bragg peak is over half a perfect crystal's. Glassy ones have 0.15 to 0.4 of it, and some lie between.", "The hybrid's gaps of these glasses can miss those of real films by about 2 eV either way. Silica's is 9.9 eV against a measured 8.9 (Afanas'ev and Stesmans, 2000), and MgO's barriers on GaN are 2.3 eV for holes and 0.1 for electrons, against a measured 1.2 and 2.8 (Supardan and colleagues, 2019)."], "quench_ps": 14.4, "partly_crystallised": false, "density_g_cm3": 7.348, "optical_permittivity_zz": 3.684, "gap_ev": {"r2scan": 4.225, "hse06": 5.316, "dielectric_dependent_pbe0": 6.269, "dielectric_dependent_pbe0_with_vibrations": 5.921}, "cations": {"Ga": {"anions_around": 4.333, "median_bond_angstrom": 1.874}, "Hf": {"anions_around": 6.143, "median_bond_angstrom": 2.092}}, "largest_force_left_ev_angstrom": 0.03, "structure_from_learned_potential": {"lattice_angstrom": [[11.67, 0.0, 0.0], [0.0, 11.67, 0.0], [0.0, 0.0, 11.67]], "sites_fractional": [["Ga", 0.3374, 0.3902, 0.1265], ["O", 0.4782, 0.7892, 0.5211], ["O", 0.7522, 0.3808, 0.9453], ["O", 0.2988, 0.1497, 0.7036], ["O", 0.487, 0.2636, 0.7296], ["O", 0.9801, 0.4065, 0.8581], ["Ga", 0.9604, 0.3421, 0.2385], ["Ga", 0.0837, 0.7233, 0.9768], ["O", 0.3778, 0.9262, 0.726], ["Hf", 0.0884, 0.7913, 0.3901], ["O", 0.683, 0.4487, 0.7436], ["O", 0.8996, 0.031, 0.1524], ["Hf", 0.4722, 0.4745, 0.3592], ["Hf", 0.4651, 0.0856, 0.7705], ["O", 0.065, 0.8778, 0.0275], ["O", 0.1731, 0.3483, 0.8549], ["O", 0.4128, 0.2527, 0.1536], ["Hf", 0.4514, 0.9001, 0.0648], ["O", 0.0374, 0.2611, 0.6286], ["O", 0.2152, 0.3073, 0.4244], ["Hf", 0.6681, 0.771, 0.6015], ["Ga", 0.8755, 0.2379, 0.6166], ["O", 0.9518, 0.6503, 0.0049], ["O", 0.4285, 0.6541, 0.7654], ["Ga", 0.8321, 0.4031, 0.8091], ["Hf", 0.2796, 0.1465, 0.0767], ["O", 0.62, 0.1743, 0.8634], ["O", 0.7935, 0.6492, 0.6285], ["O", 0.5633, 0.8399, 0.1775], ["O", 0.6111, 0.4473, 0.4554], ["O", 0.5994, 0.4286, 0.2382], ["O", 0.0502, 0.599, 0.7236], ["O", 0.0384, 0.7418, 0.5433], ["O", 0.3578, 0.5154, 0.4879], ["Hf", 0.4486, 0.1347, 0.3088], ["Hf", 0.4486, 0.592, 0.9312], ["O", 0.469, 0.9669, 0.3733], ["O", 0.3154, 0.4641, 0.2678], ["O", 0.1448, 0.6613, 0.1207], ["Hf", 0.184, 0.4686, 0.4057], ["Hf", 0.9503, 0.598, 0.5739], ["O", 0.8779, 0.078, 0.6084], ["Hf", 0.4065, 0.9529, 0.543], ["O", 0.2881, 0.9769, 0.0353], ["O", 0.2332, 0.8832, 0.4495], ["O", 0.2792, 0.0988, 0.248], ["Hf", 0.9944, 0.0606, 0.3068], ["Ga", 0.7815, 0.1628, 0.8988], ["O", 0.193, 0.6518, 0.3485], ["O", 0.4861, 0.2908, 0.3799], ["Ga", 0.1908, 0.8915, 0.1234], ["Hf", 0.3242, 0.3035, 0.7853], ["Hf", 0.5855, 0.3508, 0.8437], ["Hf", 0.9859, 0.582, 0.1539], ["O", 0.5617, 0.337, 0.0195], ["Hf", 0.6713, 0.3061, 0.3652], ["O", 0.2392, 0.3625, 0.6482], ["O", 0.4461, 0.7676, 0.9508], ["Hf", 0.0569, 0.307, 0.9819], ["Hf", 0.7181, 0.4924, 0.5799], ["Ga", 0.4613, 0.8136, 0.7984], ["O", 0.5245, 0.0465, 0.6163], ["Hf", 0.9757, 0.0306, 0.0007], ["O", 0.2656, 0.726, 0.6181], ["O", 0.0305, 0.2072, 0.2374], ["O", 0.6694, 0.889, 0.4599], ["O", 0.9834, 0.4137, 0.0947], ["O", 0.6003, 0.5651, 0.9941], ["O", 0.1009, 0.0969, 0.4444], ["O", 0.4718, 0.0564, 0.1455], ["O", 0.3553, 0.5407, 0.0687], ["O", 0.6052, 0.8239, 0.7428], ["O", 0.9486, 0.9084, 0.4063], ["O", 0.8925, 0.4437, 0.6581], ["O", 0.8317, 0.0974, 0.3572], ["O", 0.0404, 0.8933, 0.7475], ["Hf", 0.0783, 0.4161, 0.7104], ["O", 0.5851, 0.6113, 0.5926], ["O", 0.9201, 0.1987, 0.9756], ["Hf", 0.2984, 0.6448, 0.2108], ["Hf", 0.8136, 0.9728, 0.4836], ["O", 0.1185, 0.1284, 0.0056], ["O", 0.0835, 0.4892, 0.5387], ["O", 0.4289, 0.4369, 0.8513], ["O", 0.0462, 0.4625, 0.2971], ["O", 0.3214, 0.8088, 0.1673], ["O", 0.8431, 0.5308, 0.4474], ["O", 0.1921, 0.7228, 0.8702], ["O", 0.3799, 0.1893, 0.9288], ["O", 0.5053, 0.9989, 0.9277], ["O", 0.6279, 0.1566, 0.2828], ["O", 0.9581, 0.693, 0.2952], ["Ga", 0.2252, 0.0202, 0.3741], ["Hf", 0.4087, 0.643, 0.5928], ["O", 0.3295, 0.1018, 0.4733], ["O", 0.7662, 0.3011, 0.5147], ["O", 0.8091, 0.5494, 0.1835], ["O", 0.814, 0.248, 0.7637], ["Hf", 0.5527, 0.8027, 0.3391], ["O", 0.4514, 0.6494, 0.3071], ["Hf", 0.132, 0.7526, 0.7146], ["Ga", 0.7728, 0.136, 0.2015], ["Hf", 0.1983, 0.2073, 0.5555], ["Ga", 0.8112, 0.6262, 0.3249], ["O", 0.21, 0.3145, 0.0781], ["O", 0.1153, 0.9296, 0.259], ["O", 0.7105, 0.1331, 0.0559], ["O", 0.8599, 0.016, 0.8676], ["Ga", 0.9043, 0.9613, 0.7235], ["O", 0.8024, 0.3019, 0.2374], ["O", 0.8132, 0.8728, 0.6296], ["Hf", 0.5414, 0.1641, 0.0296], ["Hf", 0.6863, 0.455, 0.0887], ["O", 0.6828, 0.6974, 0.3628]]}, "structure_after_r2scan": {"lattice_angstrom": [[11.697, 0.046, -0.192], [0.046, 11.692, -0.048], [-0.192, -0.048, 11.6]], "sites_fractional": [["Ga", 0.3336, 0.3912, 0.1281], ["O", 0.4793, 0.7914, 0.5192], ["O", 0.7503, 0.3832, 0.9452], ["O", 0.2982, 0.1489, 0.702], ["O", 0.482, 0.2651, 0.7311], ["O", 0.9789, 0.4067, 0.86], ["Ga", 0.9591, 0.3459, 0.2389], ["Ga", 0.0821, 0.7199, 0.978], ["O", 0.3842, 0.9245, 0.7242], ["Hf", 0.0897, 0.7926, 0.394], ["O", 0.6796, 0.444, 0.7406], ["O", 0.9021, 0.0289, 0.1485], ["Hf", 0.4718, 0.473, 0.3614], ["Hf", 0.4662, 0.0865, 0.77], ["O", 0.0653, 0.8755, 0.0259], ["O", 0.1683, 0.3366, 0.8555], ["O", 0.4119, 0.2549, 0.1539], ["Hf", 0.4505, 0.9005, 0.0638], ["O", 0.0362, 0.2602, 0.6258], ["O", 0.2152, 0.3099, 0.4248], ["Hf", 0.6711, 0.7724, 0.596], ["Ga", 0.8756, 0.2353, 0.616], ["O", 0.9491, 0.6505, 0.002], ["O", 0.4354, 0.653, 0.7648], ["Ga", 0.8298, 0.4022, 0.8104], ["Hf", 0.2808, 0.1453, 0.0742], ["O", 0.6189, 0.1749, 0.8624], ["O", 0.796, 0.6502, 0.6284], ["O", 0.5644, 0.8407, 0.1785], ["O", 0.6129, 0.446, 0.4561], ["O", 0.5971, 0.4325, 0.2389], ["O", 0.0543, 0.5978, 0.725], ["O", 0.0402, 0.7408, 0.5451], ["O", 0.36, 0.5152, 0.4906], ["Hf", 0.4483, 0.1358, 0.3084], ["Hf", 0.442, 0.5934, 0.9331], ["O", 0.4667, 0.9669, 0.3713], ["O", 0.3122, 0.4655, 0.2695], ["O", 0.141, 0.6599, 0.125], ["Hf", 0.1846, 0.4714, 0.4108], ["Hf", 0.9514, 0.5988, 0.574], ["O", 0.8792, 0.0758, 0.6075], ["Hf", 0.4054, 0.9532, 0.5418], ["O", 0.2864, 0.9745, 0.0331], ["O", 0.2357, 0.8881, 0.4534], ["O", 0.2787, 0.1008, 0.2463], ["Hf", 0.9939, 0.0597, 0.3044], ["Ga", 0.7799, 0.1596, 0.8944], ["O", 0.1959, 0.6547, 0.3531], ["O", 0.4885, 0.2906, 0.38], ["Ga", 0.1929, 0.8915, 0.123], ["Hf", 0.3217, 0.3029, 0.789], ["Hf", 0.5831, 0.3527, 0.8446], ["Hf", 0.9813, 0.5832, 0.1535], ["O", 0.5644, 0.3337, 0.0215], ["Hf", 0.672, 0.3081, 0.3616], ["O", 0.2359, 0.3636, 0.6515], ["O", 0.4516, 0.7688, 0.9492], ["Hf", 0.0535, 0.3045, 0.9836], ["Hf", 0.7196, 0.4952, 0.5815], ["Ga", 0.4717, 0.8131, 0.7978], ["O", 0.5239, 0.0492, 0.6171], ["Hf", 0.9759, 0.0278, 0.9982], ["O", 0.2675, 0.7262, 0.6217], ["O", 0.0244, 0.2086, 0.2398], ["O", 0.6673, 0.896, 0.4569], ["O", 0.9797, 0.4147, 0.0941], ["O", 0.5939, 0.561, 0.9951], ["O", 0.1028, 0.0977, 0.4432], ["O", 0.4658, 0.0581, 0.1433], ["O", 0.3516, 0.5412, 0.0704], ["O", 0.6119, 0.8229, 0.7396], ["O", 0.9512, 0.91, 0.4049], ["O", 0.8909, 0.4452, 0.66], ["O", 0.8314, 0.0975, 0.3531], ["O", 0.0432, 0.8899, 0.7515], ["Hf", 0.0753, 0.4131, 0.7124], ["O", 0.5866, 0.6136, 0.5906], ["O", 0.9182, 0.1963, 0.9746], ["Hf", 0.2963, 0.6447, 0.2141], ["Hf", 0.8146, 0.9731, 0.4788], ["O", 0.1169, 0.1253, 0.0074], ["O", 0.0803, 0.4865, 0.5387], ["O", 0.4249, 0.4372, 0.8545], ["O", 0.0474, 0.4659, 0.2967], ["O", 0.3235, 0.8064, 0.1664], ["O", 0.8435, 0.5288, 0.4466], ["O", 0.1954, 0.7169, 0.8779], ["O", 0.3808, 0.1876, 0.9299], ["O", 0.5077, 0.9991, 0.93], ["O", 0.6261, 0.1608, 0.2722], ["O", 0.9578, 0.6938, 0.2986], ["Ga", 0.2265, 0.0224, 0.3715], ["Hf", 0.412, 0.6463, 0.5918], ["O", 0.3314, 0.1051, 0.4718], ["O", 0.7694, 0.2979, 0.5104], ["O", 0.8065, 0.5538, 0.1838], ["O", 0.8145, 0.2471, 0.7622], ["Hf", 0.551, 0.8037, 0.3393], ["O", 0.4523, 0.649, 0.3103], ["Hf", 0.1365, 0.75, 0.7189], ["Ga", 0.7743, 0.1378, 0.199], ["Hf", 0.1985, 0.2082, 0.5539], ["Ga", 0.8108, 0.6294, 0.3275], ["O", 0.2072, 0.3128, 0.0801], ["O", 0.1186, 0.9306, 0.2586], ["O", 0.7129, 0.1289, 0.0525], ["O", 0.8584, 0.0132, 0.8632], ["Ga", 0.9073, 0.9585, 0.7215], ["O", 0.7998, 0.306, 0.2319], ["O", 0.8178, 0.871, 0.6228], ["Hf", 0.5431, 0.1628, 0.0325], ["Hf", 0.6849, 0.4531, 0.0911], ["O", 0.6855, 0.7013, 0.3748]]}, "run_times": ["r²SCAN and HSE06 on the channel's crystal in our DFT code (4 atoms): 11 s on 16 vCPUs (Intel Xeon).", "melt, quench and vibrations of the glass with PET-MAD, 6 runs (114 atoms): 1,248 to 3,515 s each on 4 vCPUs (AMD EPYC, Intel Xeon).", "r²SCAN relaxation of the glass in our DFT code, 6 runs (114 atoms): 141 to 385 s each on 16 vCPUs (AMD EPYC).", "levels of the glass in our DFT code, once with HSE06 and twice with dielectric-dependent PBE0, 6 runs (114 atoms): 635 to 1,113 s each on 16 vCPUs (AMD EPYC, Intel Xeon).", "melt and quench of the insulator on the channel with PET-MAD, 10 runs (291 atoms): 1,010 to 2,972 s each on 16 vCPUs (AMD EPYC, Intel Xeon).", "r²SCAN relaxation of the stack in our DFT code, 10 runs (381 atoms): 409 to 801 s each on 16 vCPUs (AMD EPYC, Intel Xeon)."]}